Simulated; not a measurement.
{"formula": "CaYCuTeSe2", "space_group": "Cmcm", "property": "point defect", "of": {"defect": "Ca vacancy"}, "method": {"name": "DD-RSH-CAM supercell at one k-point, with the atoms held where r²SCAN+rVV10 left them after a search in PBEsol, and corrected for its size", "program": "VASP 6.6.1, with our DFT code for the band gap and the permittivities, and pydefect 0.10.1 for the correction"}, "notes": ["Charges from +2 to −2 were calculated, in a supercell of 60 atoms whose images lie 11.1 Å apart. There, at one mean-value k-point, away from Γ, VASP relaxed 13 defect structures with PBEsol, and then, with r²SCAN+rVV10, the best at each charge that the defect held. A relaxation stops, often at its first step in the second functional, once it is predicted to gain under 4 meV more in the first or 8 meV in the second, and that gain is counted. One that runs out of steps may have up to 50 meV left. The size correction (after Kumagai and Oba) uses a static permittivity of 13.1 to 17.3 by axis.", "The remaining notes are on the crystal's structure and ground state.", "r²SCAN+rVV10 puts Cu's and Ag's filled d levels too high, so such a compound's gap is typically 0.6 to 1.1 eV too narrow, and can close."], "caution": "Some of these results are doubtful; see the notes after them.", "values": {}, "structure": {"cell": {"a": 4.034, "b": 13.549, "c": 11.07}, "sites": [["Ca", "4c", 0, 0.2187, 0.25], ["Y", "4a", 0, 0, 0], ["Cu", "4c", 0, 0.5242, 0.25], ["Te", "4c", 0, 0.9013, 0.25], ["Se", "8f", 0, 0.3648, 0.5766]], "relaxed_in": "r²SCAN+rVV10", "starting_structure": "a calculated one from the Open Quantum Materials Database"}, "ground_state": {"method": "r²SCAN+rVV10", "program": "our DFT code", "energy_above_hull_meV_per_atom": 41, "magnetic_order": "none"}, "notes_on_the_results": {"notes": ["VASP then ran DD-RSH-CAM on two of the defect's structures and on the perfect cell, with the atoms held. Those are the states that were stable in r²SCAN or might become so, and the hybrid hasn't tested any other charge. The valence-band top is the perfect cell's highest level, moved by r²SCAN's step from its k-point to the true top, and the gap of 1.7 eV is DD-RSH-CAM's by our DFT code. These values leave out spin–orbit coupling, which narrows the ground state's gap by 0.07 eV. DD-RSH-CAM's share of exact exchange falls from 100% at short range to 14% at long range, which is the inverse of the crystal's electronic permittivity, and is half way between at 0.4 Å. In our tests DD-RSH-CAM gives Cu₂O its measured gap, but makes those of CuCl, CuBr and CuI 0.5 to 0.8 eV too wide.", "Its levels in DD-RSH-CAM aren't settled, since at a charge of −1 a carrier has a wide orbital, which in so small a cell gains up to 0.2 eV too much by exchange with itself.", "Counting from the valence-band top, the study from r²SCAN+rVV10's energies, in HSE06's gap of 1.5 eV, has (0/−1) shallow, about 0.032 eV from the valence-band top by a hydrogen-like model; (−1/−2) shallow, about 0.13 eV from the valence-band top by a hydrogen-like model.", "These further numbers aren't settled. By DD-RSH-CAM's own states, at −1 and −2, (−1/−2) lies 0.32 eV above the valence-band top. The energy of so spread a hole depends on the cell. At its one k-point, the perfect crystal's highest filled level lies 0.35 eV below the valence-band top, and the hole gains up to 0.22 eV by exchange with itself."], "on_the_method": {"known_error": "This sort of defect wasn't checked systematically, but donors' levels deeper than 0.1 eV were 0.4 eV from measured ones on average, and anion vacancies' 0.2 eV."}}, "run_times": {"this_property": ["Our DFT code, r²SCAN DFPT permittivity and Born charges with their ground state (12 atoms, 96 k-points, further k-points of its own for the field's response): 83 s on 16 vCPUs (AMD EPYC).", "Our DFT code, RPA@r²SCAN dielectric matrix at one q-point with its ground state (12 atoms, 3 k-points, 1,262 empty bands, 150 eV screening cutoff): 30 s on 16 vCPUs (AMD EPYC).", "Our DFT code, DD-RSH-CAM single point (12 atoms, 81 k-points): 2.2 min on 16 vCPUs (AMD EPYC).", "Our DFT code, DD-RSH-CAM's screened stand-in single point with band energies (12 atoms, 81 k-points, bands at 1 k-point): 2.5 min on 16 vCPUs (AMD EPYC).", "Our DFT code, r²SCAN single point, 2 runs (12 atoms): 12 s (40 k-points) and 36 s (144 k-points) on 4 vCPUs (AMD EPYC).", "Our DFT code, r²SCAN single point with band energies, 2 runs (12 atoms, 40 k-points): 16 s (bands at 4 k-points) and 27 s (bands at 52 k-points) on 4 vCPUs (AMD EPYC).", "Our DFT code, HSE06 single point with band energies (12 atoms, 81 k-points, bands at 1 k-point): 2.6 min on 16 vCPUs (AMD EPYC).", "Our DFT code, r²SCAN single point with band energies (12 atoms, 96 k-points, bands at 4 k-points): 21 s on 4 vCPUs (Intel Xeon).", "Our DFT code, r²SCAN DFPT Γ-point phonons, permittivity and Born charges with their ground state (12 atoms, 96 k-points, further k-points of its own for the field's response): 2.7 min on 16 vCPUs (Intel Xeon).", "pydefect, finite-size charge corrections, 8 runs: 2 to 4 s each on 4 vCPUs, summing to 20 s.", "Its runs, timed or not, include those on the perfect crystal, and the semilocal search for the defect's structures."]}}